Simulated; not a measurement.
{"formula": "Zr5Ti7O24", "space_group": "Pc", "property": "point defect", "of": {"defect": "Ti vacancy", "site": ["Ti", "2a", 0.3534, 0.0835, 0.7489]}, "method": {"name": "r²SCAN supercell at one k-point, searched from several starting structures in PBEsol, corrected for its size, and set against HSE06's band edges", "program": "VASP 6.6.1, with our DFT code for the band edges and the permittivity, and pydefect 0.10.1 for the correction", "known_error": "This sort of defect wasn't checked systematically, but donors' levels deeper than 0.1 eV were 0.4 eV from measured ones on average, and anion vacancies' 0.6 eV; formation energies were 0.5 eV off for Schottky and Frenkel pairs, nearly all in halides, and a like calculation of neutral oxygen vacancies was 0.8 eV off."}, "notes": ["The remaining notes are on the crystal's structure and ground state.", "In a wide-gap oxide of Ti, V, Nb, Ta, Mo or W, the gap in r²SCAN is typically 0 to 15% below the measured edge of absorption, by our tests."], "caution": "Some of these results are doubtful; see the notes after them.", "structure": {"cell": {"a": 5.352, "b": 14.392, "c": 11.375, "beta": 118.16}, "sites": [["Zr", "2a", 0, 0.0793, 0], ["Zr", "2a", -0.0001, 0.2516, 0.466], ["Zr", "2a", 0.2874, 0.2568, 0.2207], ["Zr", "2a", 0.4994, 0.2549, 0.9707], ["Zr", "2a", 0.7786, 0.251, 0.7159], ["Ti", "2a", 0.2982, 0.4179, 0.6835], ["Ti", "2a", 0.3534, 0.0835, 0.7489], ["Ti", "2a", 0.4155, 0.4204, 0.4347], ["Ti", "2a", 0.4724, 0.0847, 0.4928], ["Ti", "2a", 0.8022, 0.4223, 0.1843], ["Ti", "2a", 0.8403, 0.0845, 0.2418], ["Ti", "2a", 0.9175, 0.419, 0.9337], ["O", "2a", 0.0141, 0.3302, 0.6259], ["O", "2a", 0.0565, 0.34, 0.328], ["O", "2a", 0.072, 0.0065, 0.1698], ["O", "2a", 0.0834, 0.3317, 0.8738], ["O", "2a", 0.0777, 0.0225, 0.4038], ["O", "2a", 0.1894, 0.4887, 0.5177], ["O", "2a", 0.1939, 0.1678, 0.8156], ["O", "2a", 0.198, 0.4902, 0.2686], ["O", "2a", 0.2263, 0.1692, 0.3536], ["O", "2a", 0.2847, 0.1814, 0.065], ["O", "2a", 0.3235, 0.1621, 0.6029], ["O", "2a", 0.4477, 0.3372, 0.5779], ["O", "2a", 0.5115, 0.3382, 0.1253], ["O", "2a", 0.5539, 0.3383, 0.8287], ["O", "2a", 0.5504, 0.0024, 0.6509], ["O", "2a", 0.5774, 0.0079, 0.909], ["O", "2a", 0.5922, 0.3347, 0.3775], ["O", "2a", 0.6928, 0.4904, 0.0182], ["O", "2a", 0.6956, 0.4869, 0.7674], ["O", "2a", 0.6945, 0.1738, 0.3105], ["O", "2a", 0.7139, 0.1636, 0.8478], ["O", "2a", 0.7669, 0.1699, 0.5606], ["O", "2a", 0.8276, 0.1657, 0.1039], ["O", "2a", 0.9457, 0.339, 0.0776]], "relaxed_in": "r²SCAN", "starting_structure": "a calculated one from the Materials Project"}, "values": {"host_band_gap_eV": 4.84, "stable_charges": null, "transition_levels": [{"charges": "+4/+3", "above_valence_band_eV": 0.58, "below_conduction_band_eV": 4.26}, {"charges": "+3/+2", "above_valence_band_eV": null, "below_conduction_band_eV": null}, {"charges": "+2/+1", "above_valence_band_eV": null, "below_conduction_band_eV": null}, {"charges": "+1/0", "above_valence_band_eV": 1.53, "below_conduction_band_eV": 3.31}, {"charges": "0/-4", "above_valence_band_eV": 1.84, "below_conduction_band_eV": 2.99}], "formation_energy_with_fermi_level_at_valence_band_top_eV": {"+4": 1.42, "+3": 2.0, "+2": null, "+1": 4.38, "0": 5.91, "-1": 7.99, "-2": 10.01, "-3": 11.82, "-4": 13.27}, "formation_energy_with_fermi_level_in_mid_gap_eV": 3.6, "growth_for_these_energies": {"favours_the_defect": "most", "chemical_potentials_from_elements_at_0_K_eV": {"Ti": -7.78}, "in_equilibrium_with": ["the phases into which the crystal would decompose, in its place", "O₂ gas at 1000 K and 1 bar", "solid TiO₂ from the Materials Project"]}, "opposite_growth": {"chemical_potentials_from_elements_at_0_K_eV": {"Ti": -1.98}, "in_equilibrium_with": ["the phases into which the crystal would decompose, in its place", "solid TiO₂ from the Materials Project", "solid Ti₅O₉"], "adds_to_formation_energy_eV": 5.8}, "unpaired_electrons": {"+4": 0, "+3": 1, "+2": 0, "+1": 1, "0": 0, "-4": 0}}, "ground_state": {"method": "r²SCAN", "program": "our DFT code", "energy_above_hull_meV_per_atom": 13, "magnetic_order": "none"}, "notes_on_the_results": {"notes": ["Charges from +4 to −4 were calculated, in a supercell of 144 atoms whose images lie 10.7 Å apart. There, at one mean-value k-point, away from Γ, VASP relaxed 98 defect structures with PBEsol, and then, with r²SCAN, the best at each charge that the defect held. A relaxation stops, often at its first step in the second functional, once it is predicted to gain under 4 meV more in the first or 8 meV in the second, and that gain is counted. One that runs out of steps may have up to 50 meV left. The size correction (after Kumagai and Oba) uses a static permittivity of 22 to 65 by axis. Of three sites it is on the one that is lowest at a charge of −4, by 0.25 and 0.35 eV in PBEsol. Its other charges were started only there, and on another site its levels may differ. Of the seven sites that Ti has, only three were calculated.", "Aligned by the mean electrostatic potential, HSE06's valence-band top lies 0.68 eV below r²SCAN's, and its conduction-band bottom 0.60 eV above r²SCAN's, whose gap is 3.55 eV with the supercell's settings. Unless it is said below, a deep level stays put while those edges move, so its depth changes by that edge's shift.", "The level (0/−4) takes more than one electron at once (negative U), and there the charge −1 lies 0.24 eV higher, −2 lies 0.42 eV higher and −3 lies 0.38 eV higher.", "At a charge of −4, its 6 nearest O (at first 1.84 to 2.20 Å away) move by 0.1 to 0.4 Å outwards. At a charge of 0, one O atom nearby moves 2.0 Å, into the empty site, and then has 2 O at 1.43 to 1.49 Å. At a charge of +1, with one unpaired electron and 86% of the atoms' spin on three O, one O atom nearby moves 1.9 Å, into the empty site, and then has 2 O at 1.33 to 1.39 Å. At a charge of +3, with one unpaired electron and 83% of the atoms' spin on two O, one O atom nearby moves 1.6 Å, into the empty site, and then has 2 O at 1.44 Å, while one other O atom moves 1.4 Å, and 5 atoms have between them formed 3 O–O bonds of 1.35 to 1.45 Å. At a charge of +4, one O atom nearby moves 1.7 Å, and then has 2 O at 1.39 to 1.57 Å, while one other O atom moves 1.6 Å towards the site, and 6 atoms have between them formed 4 O–O bonds of 1.39 to 1.57 Å.", "At a charge of +2 it or the atoms near it can rearrange, but the best such structure that was found misses being stable by 0.30 eV where it comes nearest: one O atom nearby moves 2.0 Å, into the empty site, and then has 2 O at 1.40 to 1.43 Å, while one other O atom moves 1.3 Å, and 4 atoms have between them formed 3 O–O bonds of 1.40 to 1.45 Å.", "These energies put the crystal 13 meV per atom above its competing phases of other formulas, which is within the functional's error, so it is taken as level with them, which narrows the chemical potentials' range or fixes them.", "At a charge of 0 the defect can capture an electron from the conduction-band bottom, which frees 2.75 eV. Its luminescence isn't settled, since with the atoms held the charge of −1 didn't stay on the defect, so these numbers are only for information. The atoms then rearrange, by 14.2 amu^½ Å in mass-weighted distance, and give 2.34 eV to phonons, so the emission peaks at 0.41 eV. Of that relaxation, 0.11 eV is the correction for the cell's size, mostly for the ions' polarisation beyond it. The motion and its forces are only those within the cell. An atom moves by 1.5 Å or more, so that distance is too long if a like site lies nearer. By the forces that set off that motion, the phonons' mean energy is 10 meV, and so the Huang–Rhys factor is 229. That makes the band 0.36 eV wide at half its height in the cold, and 0.82 eV at 300 K. The two states' parabolas cross 0.02 eV up, which is the classical barrier to capture without light. Any error in HSE06's gap passes into these energies. This capture is at the level (0/−1), 2.08 eV above the valence-band top and 2.75 eV below the conduction-band bottom. That isn't among the levels above, since the state at a charge of −1 misses being stable by 0.24 eV where it comes nearest. In that state, with one unpaired electron and 88% of the atoms' spin on two O, one O atom nearby moves 1.4 Å, and then has 1 O at 1.33 Å.", "At a charge of +3 at least one starting structure didn't settle, or rearranged the whole cell, and is left out. At a charge of −2 or above, the vacancy's holes can bond the anions around it in many ways. So further starting structures brought those anions together, or moved one towards the empty site. The most promising new structures, if any, were also relaxed in r²SCAN, and count where it finds them clearly lower. A still lower one isn't ruled out.", "The closed shell at a charge of +2 came out unstable beside a stable open one, from whose structure it wasn't started. So a lower form or spin of it may have been missed, and its energy and levels aren't settled.", "These numbers aren't settled, and are only for information. The charges that came out stable are +4, +3, +1, 0 and −4. With the Fermi level at the valence-band top, the formation energy came out at 3.49 eV at a charge of +2. Counted from the valence-band top, the runs put the level (+3/+1) at 1.19 eV.", "O₂ is taken as no richer than at 1000 K and 1 bar, and all else is at 0 K. With the Fermi level less than 1.52 eV below the conduction-band bottom its energy is below zero, so it would form until it had pushed the Fermi level back.", "The level (+4/+3) lies inside r²SCAN's own valence band, and would leave the gap if it moved with that edge to HSE06's. By this method, the last hole at a charge of +4 is bound hardly more deeply, if at all, than one that traps itself in the perfect crystal, which gains 0.58 eV with its self-interaction avoided. So it may belong or pass to the host, and that charge may not be stable. Only the nearest neighbours are listed, so longer bonds may be left out. In such a compound of Ti, HSE06's gap may be too wide as well as too narrow, and the levels' depths err with it. The edges' error also passes into the formation energies of charged states, and of those with a shallow or localised carrier."]}, "run_times": {"this_property": ["Our DFT code, r²SCAN single point (72 atoms, 20 k-points): 83 s on 4 vCPUs (Intel Xeon 6975P-C).", "Our DFT code, HSE06 single point with band energies (72 atoms, 8 k-points, bands at 3 k-points): 11 min on 32 vCPUs (Intel Xeon).", "Our DFT code, r²SCAN single point with band energies (72 atoms, 24 k-points, bands at 4 k-points): 99 s on 4 vCPUs (AMD EPYC 9R45).", "Our DFT code, r²SCAN DFPT Γ-point phonons, permittivity and Born charges with their ground state (72 atoms, 20 k-points, further k-points of its own for the field's response): 17 min on 16 vCPUs (AMD EPYC).", "pydefect, finite-size charge corrections, 94 runs: 2 to 5 s each on 4 vCPUs, summing to 4.5 min.", "Its runs, timed or not, include those on the perfect crystal, and any on an element, but not those behind its hull of competing phases."]}}